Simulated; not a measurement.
{"material": "amorphous Ge₀.₉Al₀.₁O₁.₉₅ on InAs", "family": "amorphous insulators on silicon, germanium and other cubic channels", "design": {"channel": "InAs", "host": "Ge", "guest": "Al", "share": 0.1, "nitrogen": 0}, "what": "one periodic stack of amorphous Ge₀.₉Al₀.₁O₁.₉₅ and InAs(001), with two interfaces", "formula": "Al6In48As40Ge52O125", "method": "A stack is periodic, with two abrupt interfaces on InAs(001), and has no native oxide, interlayer, hydrogen or fixed charge. Both of the channel's faces end in In. The insulator has just enough extra anions to take the electrons of the faces' cut bonds. The insulator was melted and quenched between the faces by the learned potential PET-MAD, with every mass set to 25 u, under restraints that keep the channel whole, its back bonds free of anions, the anions apart and the film unpolarised. Then r²SCAN relaxed it for up to about eight steps at one k-point, with the channel's inner planes held, and lined up the two sides by the potentials at their atoms. The insulator's edges are medians over 6 cells of the glass alone, which PET-MAD quenched and r²SCAN relaxed. They are from PBE0 with 1/ε∞ of exact exchange, in one snapshot of PET-MAD's zero-point and 300 K vibrations. The channel's edges are HSE06's at r²SCAN's lattice, with the valence edge raised as spin–orbit coupling raises r²SCAN's. The code is our DFT code, but for the channel's lattice and spin–orbit shift and the glass's ε∞, which are VASP's.", "check_against_measurements": {"summary": "This method failed its check, against internal photoemission from one group on 12 channels and photoemission from seven groups on silicon. Between channels, a change in the insulator's conduction edge over the channel's valence edge was 0.68 eV off (root mean square), where 0.5 was allowed and predicting no change gives 0.70. A change of insulator was 0.69 eV off for electrons, against 0.64, and 0.87 for holes, against 0.92. Without silica, both were about twice as far off as predicting no change. Against internal photoemission, the conduction edges of insulators other than silica lay 0.5 eV too low on silicon, on average, and 0.5 eV too high on germanium. Barriers for holes were 0.7 eV too high on average, and Al₂O₃'s and HfO₂'s on silicon 0.9 to 2.3 eV too high. Nine of the alloy channels weren't compared, SiGe among them. The channel's gap, which the barrier for electrons subtracts, is unchecked, as are the density, the permittivity and the bonds.", "properties": {}}, "caveats": ["The potential feels no long-range field, and it sets where the ions near the interface end up, and so the interface's dipole. Melting eight pairs again in r²SCAN moved their mean barriers by up to 0.7 eV, and the standard errors leave that out.", "A stack has a gap if r²SCAN gives it over 0.3 eV at its one k-point. The others are averaged in, and the mean is unsound if they are the majority.", "By our own rule, a cell is partly crystallised if its cations' strongest Bragg peak is over half a perfect crystal's. Glassy ones have 0.15 to 0.4 of it, and some lie between.", "The hybrid's gaps of these glasses can miss those of real films by about 2 eV either way. Silica's is 9.9 eV against a measured 8.9 (Afanas'ev and Stesmans, 2000)."], "this_stack": {"electron_barrier_ev": 2.036, "hole_barrier_ev": 4.481, "r2scan_gap_at_one_k_point_ev": 1.19}, "mean_of_all_stacks": {"electron_barrier_ev": 2.31, "hole_barrier_ev": 4.208, "percent_with_a_gap": 80.0}, "partly_crystallised": false, "strongest_bragg_peak_of_the_cations": 0.145, "mean_atom_of_the_channel_faces": {"bonds_to_insulator_anions": 2.375, "bonds_to_insulator_cations": 0.25, "bonds_along_the_face": 0.0, "share_with_under_four_bonds": 0.0}, "largest_force_left_ev_angstrom": 0.134, "quench_ps": 14.1, "structure_from_learned_potential": {"lattice_angstrom": [[12.219, 0.0, 0.0], [0.0, 12.219, 0.0], [0.0, 0.0, 34.447]], "sites_fractional": [["In", 0.0032, 0.0033, 0.4424], ["In", 0.2703, 0.2363, 0.4477], ["In", 0.0397, 0.5206, 0.4463], ["In", 0.2456, 0.7537, 0.4287], ["In", 0.5125, 0.0431, 0.4499], ["In", 0.7478, 0.2577, 0.4366], ["In", 0.5139, 0.5154, 0.432], ["In", 0.7622, 0.772, 0.4566], ["As", 0.1387, 0.3733, 0.4021], ["As", 0.3803, 0.1253, 0.3963], ["As", 0.1122, 0.8805, 0.3931], ["As", 0.3831, 0.6346, 0.3906], ["As", 0.629, 0.379, 0.3913], ["As", 0.8795, 0.1274, 0.3989], ["As", 0.6308, 0.8875, 0.4071], ["As", 0.8773, 0.6303, 0.4078], ["In", 0.0066, 0.2577, 0.3562], ["In", 0.251, 0.001, 0.3539], ["In", 0.9904, 0.7435, 0.3547], ["In", 0.2501, 0.4986, 0.3542], ["In", 0.4999, 0.251, 0.3522], ["In", 0.7508, 0.9992, 0.3563], ["In", 0.5153, 0.768, 0.3549], ["In", 0.7624, 0.5106, 0.3551], ["As", 0.125, 0.125, 0.3104], ["As", 0.375, 0.375, 0.3104], ["As", 0.125, 0.625, 0.3104], ["As", 0.375, 0.875, 0.3104], ["As", 0.625, 0.125, 0.3104], ["As", 0.875, 0.375, 0.3104], ["As", 0.625, 0.625, 0.3104], ["As", 0.875, 0.875, 0.3104], ["In", 0.0, 0.0, 0.266], ["In", 0.25, 0.25, 0.266], ["In", 0.0, 0.5, 0.266], ["In", 0.25, 0.75, 0.266], ["In", 0.5, 0.0, 0.266], ["In", 0.75, 0.25, 0.266], ["In", 0.5, 0.5, 0.266], ["In", 0.75, 0.75, 0.266], ["As", 0.125, 0.375, 0.2217], ["As", 0.375, 0.125, 0.2217], ["As", 0.125, 0.875, 0.2217], ["As", 0.375, 0.625, 0.2217], ["As", 0.625, 0.375, 0.2217], ["As", 0.875, 0.125, 0.2217], ["As", 0.625, 0.875, 0.2217], ["As", 0.875, 0.625, 0.2217], ["In", 0.0, 0.25, 0.1774], ["In", 0.25, 0.0, 0.1774], ["In", 0.0, 0.75, 0.1774], ["In", 0.25, 0.5, 0.1774], ["In", 0.5, 0.25, 0.1774], ["In", 0.75, 0.0, 0.1774], ["In", 0.5, 0.75, 0.1774], ["In", 0.75, 0.5, 0.1774], ["As", 0.125, 0.125, 0.133], ["As", 0.375, 0.375, 0.133], ["As", 0.125, 0.625, 0.133], ["As", 0.375, 0.875, 0.133], ["As", 0.625, 0.125, 0.133], ["As", 0.875, 0.375, 0.133], ["As", 0.625, 0.625, 0.133], ["As", 0.875, 0.875, 0.133], ["In", 0.9922, 0.0108, 0.0898], ["In", 0.2502, 0.2519, 0.0865], ["In", 0.0005, 0.4968, 0.089], ["In", 0.2492, 0.7573, 0.09], ["In", 0.4977, 0.0011, 0.0868], ["In", 0.7432, 0.2569, 0.0871], ["In", 0.4932, 0.5058, 0.0863], ["In", 0.7436, 0.7546, 0.092], ["As", 0.1272, 0.3884, 0.0406], ["As", 0.3573, 0.1107, 0.0423], ["As", 0.1345, 0.8973, 0.0501], ["As", 0.378, 0.6488, 0.0429], ["As", 0.6149, 0.3787, 0.0398], ["As", 0.8679, 0.1307, 0.0426], ["As", 0.6232, 0.8665, 0.0456], ["As", 0.8664, 0.6261, 0.051], ["In", 0.0359, 0.2172, 0.0028], ["In", 0.2058, 0.0081, 0.9862], ["In", 0.9939, 0.7674, 0.019], ["In", 0.2374, 0.5466, 0.9993], ["In", 0.4929, 0.2285, 0.0022], ["In", 0.7689, 0.97, 0.0033], ["In", 0.5073, 0.7541, 0.9901], ["In", 0.7375, 0.5236, 0.0021], ["Al", 0.2302, 0.6955, 0.7368], ["Ge", 0.316, 0.8759, 0.6745], ["O", 0.2167, 0.9629, 0.6554], ["O", 0.3825, 0.9875, 0.5957], ["O", 0.6757, 0.2785, 0.664], ["O", 0.9361, 0.6954, 0.5104], ["O", 0.9227, 0.9788, 0.9091], ["Ge", 0.6394, 0.5071, 0.5093], ["O", 0.7874, 0.1913, 0.7356], ["O", 0.3143, 0.888, 0.886], ["Ge", 0.3704, 0.2973, 0.803], ["Ge", 0.387, 0.7607, 0.8988], ["O", 0.6553, 0.659, 0.8759], ["O", 0.5566, 0.3938, 0.6072], ["O", 0.177, 0.626, 0.4665], ["O", 0.3317, 0.8847, 0.4525], ["O", 0.4335, 0.1855, 0.7783], ["Ge", 0.6685, 0.3694, 0.8907], ["Ge", 0.7372, 0.1005, 0.8163], ["O", 0.6065, 0.0938, 0.835], ["Ge", 0.3239, 0.5242, 0.8589], ["O", 0.8662, 0.4622, 0.9707], ["O", 0.3005, 0.7497, 0.9413], ["Ge", 0.1502, 0.067, 0.5107], ["O", 0.7747, 0.4984, 0.5268], ["O", 0.6281, 0.5922, 0.4691], ["Ge", 0.0587, 0.7551, 0.8507], ["Ge", 0.2461, 0.0183, 0.6091], ["Ge", 0.4653, 0.8747, 0.6096], ["O", 0.0257, 0.9122, 0.7011], ["O", 0.7982, 0.6267, 0.8117], ["O", 0.9641, 0.312, 0.7596], ["O", 0.2565, 0.994, 0.7767], ["O", 0.235, 0.2513, 0.8106], ["Ge", 0.8544, 0.4765, 0.6602], ["Al", 0.2264, 0.5101, 0.5817], ["O", 0.2964, 0.7971, 0.7137], ["Ge", 0.1521, 0.9577, 0.808], ["Ge", 0.4693, 0.4636, 0.575], ["Al", 0.0264, 0.6283, 0.6265], ["O", 0.1403, 0.4527, 0.7783], ["Ge", 0.1358, 0.244, 0.5835], ["O", 0.7248, 0.8826, 0.8737], ["O", 0.8027, 0.3324, 0.9047], ["Ge", 0.0126, 0.8477, 0.7458], ["O", 0.1528, 0.5422, 0.6321], ["O", 0.4348, 0.1851, 0.4841], ["O", 0.146, 0.9511, 0.5811], ["Ge", 0.92, 0.6572, 0.7856], ["Ge", 0.1577, 0.7385, 0.941], ["Ge", 0.5909, 0.9131, 0.7723], ["O", 0.9435, 0.5738, 0.5888], ["O", 0.6093, 0.227, 0.5486], ["O", 0.7846, 0.2358, 0.812], ["O", 0.9061, 0.8764, 0.9844], ["Ge", 0.6096, 0.6131, 0.9221], ["O", 0.1964, 0.5689, 0.9391], ["O", 0.3, 0.6332, 0.7754], ["O", 0.1099, 0.1732, 0.5407], ["O", 0.2376, 0.3716, 0.9384], ["O", 0.2276, 0.1608, 0.61], ["O", 0.9459, 0.5788, 0.6648], ["O", 0.5626, 0.122, 0.6198], ["O", 0.0982, 0.7352, 0.7461], ["O", 0.1658, 0.828, 0.8289], ["Ge", 0.5698, 0.9967, 0.9527], ["Ge", 0.9469, 0.0132, 0.6787], ["O", 0.8629, 0.3628, 0.4618], ["Ge", 0.627, 0.793, 0.857], ["O", 0.6171, 0.8114, 0.8057], ["Ge", 0.6689, 0.3931, 0.6364], ["O", 0.9475, 0.8585, 0.5613], ["O", 0.609, 0.0757, 0.6971], ["O", 0.967, 0.9931, 0.6292], ["O", 0.2819, 0.5389, 0.5294], ["O", 0.6964, 0.9356, 0.9509], ["O", 0.8525, 0.5509, 0.891], ["O", 0.0271, 0.6451, 0.8196], ["O", 0.5148, 0.0476, 0.9078], ["Ge", 0.5559, 0.9411, 0.687], ["O", 0.6408, 0.1595, 0.47], ["O", 0.0201, 0.3974, 0.916], ["Ge", 0.3271, 0.4187, 0.5047], ["O", 0.1877, 0.479, 0.8647], ["Ge", 0.3406, 0.2775, 0.7064], ["Ge", 0.6504, 0.124, 0.5808], ["Ge", 0.259, 0.2143, 0.9363], ["O", 0.4821, 0.6757, 0.9309], ["O", 0.8167, 0.3852, 0.616], ["O", 0.1459, 0.0498, 0.8464], ["O", 0.88, 0.2921, 0.5406], ["O", 0.0302, 0.989, 0.5037], ["O", 0.5026, 0.8292, 0.8764], ["O", 0.4048, 0.2627, 0.9428], ["O", 0.7007, 0.0198, 0.7723], ["Ge", 0.8843, 0.4405, 0.9224], ["O", 0.9072, 0.8657, 0.4691], ["O", 0.2904, 0.1494, 0.7217], ["O", 0.3739, 0.7949, 0.6369], ["O", 0.1292, 0.6246, 0.5568], ["O", 0.0542, 0.7662, 0.6264], ["O", 0.0161, 0.2298, 0.8364], ["Ge", 0.8752, 0.2664, 0.5903], ["O", 0.0067, 0.2519, 0.6084], ["O", 0.6867, 0.8087, 0.5084], ["Ge", 0.8042, 0.5179, 0.8439], ["O", 0.2236, 0.3285, 0.4943], ["O", 0.2945, 0.0681, 0.9343], ["O", 0.2017, 0.1975, 0.9821], ["Ge", 0.9855, 0.6005, 0.5427], ["O", 0.118, 0.8806, 0.9485], ["O", 0.8915, 0.7802, 0.7612], ["Ge", 0.1519, 0.1918, 0.8459], ["O", 0.9792, 0.155, 0.6899], ["O", 0.13, 0.8018, 0.507], ["O", 0.464, 0.2603, 0.6852], ["O", 0.6598, 0.6481, 0.9687], ["O", 0.4723, 0.3006, 0.8389], ["O", 0.402, 0.4749, 0.9814], ["O", 0.6121, 0.3739, 0.489], ["O", 0.3477, 0.4544, 0.8132], ["O", 0.9067, 0.4305, 0.8238], ["Ge", 0.3829, 0.4092, 0.9389], ["O", 0.2762, 0.005, 0.5223], ["O", 0.9932, 0.4844, 0.5096], ["O", 0.2681, 0.3566, 0.6718], ["O", 0.4169, 0.9728, 0.6893], ["O", 0.5227, 0.8159, 0.5688], ["O", 0.662, 0.0012, 0.5553], ["O", 0.6828, 0.4403, 0.8465], ["O", 0.5559, 0.5498, 0.5476], ["Ge", 0.8589, 0.9277, 0.8695], ["Ge", 0.1451, 0.4608, 0.9125], ["Ge", 0.899, 0.2498, 0.7147], ["Ge", 0.9149, 0.2943, 0.8111], ["O", 0.8148, 0.9895, 0.6939], ["Ge", 0.3441, 0.8908, 0.5023], ["O", 0.7843, 0.1594, 0.5973], ["O", 0.6164, 0.8648, 0.7245], ["O", 0.0341, 0.9548, 0.7793], ["O", 0.4646, 0.9026, 0.9634], ["Al", 0.7342, 0.0664, 0.7235], ["O", 0.8637, 0.3763, 0.6959], ["O", 0.1122, 0.6852, 0.9864], ["O", 0.0705, 0.414, 0.7001], ["O", 0.934, 0.8244, 0.8474], ["O", 0.5957, 0.1078, 0.9835], ["O", 0.1787, 0.3764, 0.5772], ["O", 0.0406, 0.0665, 0.9742], ["O", 0.5996, 0.2471, 0.8959], ["Ge", 0.0289, 0.8877, 0.6019], ["O", 0.3615, 0.5187, 0.6003], ["Ge", 0.5153, 0.1768, 0.862], ["O", 0.5811, 0.8918, 0.6407], ["Ge", 0.8697, 0.4022, 0.5093], ["Al", 0.5677, 0.1863, 0.6647], ["O", 0.1529, 0.1112, 0.4619], ["O", 0.7147, 0.5154, 0.6584], ["O", 0.0864, 0.7074, 0.8971], ["O", 0.3831, 0.1119, 0.8597], ["O", 0.3443, 0.3686, 0.7508], ["Ge", 0.0289, 0.4469, 0.7474], ["O", 0.4646, 0.9733, 0.7682], ["O", 0.9343, 0.5504, 0.751], ["O", 0.8486, 0.0357, 0.8357], ["Ge", 0.3619, 0.0738, 0.7592], ["Ge", 0.9887, 0.8397, 0.5123], ["O", 0.4238, 0.367, 0.5396], ["Al", 0.9889, 0.9494, 0.9515], ["O", 0.3917, 0.4352, 0.4606], ["O", 0.1842, 0.2303, 0.8927], ["Ge", 0.2744, 0.4966, 0.7673], ["Ge", 0.2098, 0.6766, 0.5146], ["O", 0.4108, 0.4599, 0.8927], ["O", 0.4869, 0.9395, 0.5032], ["O", 0.345, 0.6635, 0.8622], ["Ge", 0.3769, 0.0097, 0.8964], ["O", 0.6183, 0.4678, 0.9247], ["Ge", 0.1847, 0.4715, 0.6763], ["Ge", 0.5553, 0.2435, 0.5021], ["O", 0.2374, 0.5582, 0.7129], ["O", 0.3322, 0.7557, 0.5211], ["Ge", 0.5986, 0.8882, 0.5337]]}, "structure_after_r2scan": {"lattice_angstrom": [[12.219, 0.0, 0.0], [0.0, 12.219, 0.0], [0.0, 0.0, 34.447]], "sites_fractional": [["In", 0.9982, 0.9859, 0.443], ["In", 0.2469, 0.2312, 0.442], ["In", 0.0266, 0.5078, 0.4467], ["In", 0.2366, 0.738, 0.4289], ["In", 0.5151, 0.0331, 0.4528], ["In", 0.7521, 0.2485, 0.4354], ["In", 0.5107, 0.4984, 0.4347], ["In", 0.7585, 0.7595, 0.4564], ["As", 0.1287, 0.3706, 0.4001], ["As", 0.3801, 0.1172, 0.3992], ["As", 0.1108, 0.871, 0.3928], ["As", 0.3841, 0.6243, 0.3934], ["As", 0.628, 0.3695, 0.3921], ["As", 0.881, 0.1158, 0.3986], ["As", 0.6285, 0.8807, 0.4081], ["As", 0.8723, 0.6222, 0.4075], ["In", 0.0006, 0.2504, 0.3551], ["In", 0.25, 0.9978, 0.3549], ["In", 0.9859, 0.7383, 0.3544], ["In", 0.2499, 0.4967, 0.3543], ["In", 0.494, 0.2446, 0.3531], ["In", 0.7462, 0.9941, 0.3563], ["In", 0.5099, 0.7622, 0.356], ["In", 0.7567, 0.5045, 0.3552], ["As", 0.125, 0.125, 0.3104], ["As", 0.375, 0.375, 0.3104], ["As", 0.125, 0.625, 0.3104], ["As", 0.375, 0.875, 0.3104], ["As", 0.625, 0.125, 0.3104], ["As", 0.875, 0.375, 0.3104], ["As", 0.625, 0.625, 0.3104], ["As", 0.875, 0.875, 0.3104], ["In", 0.0, 0.0, 0.266], ["In", 0.25, 0.25, 0.266], ["In", 0.0, 0.5, 0.266], ["In", 0.25, 0.75, 0.266], ["In", 0.5, 0.0, 0.266], ["In", 0.75, 0.25, 0.266], ["In", 0.5, 0.5, 0.266], ["In", 0.75, 0.75, 0.266], ["As", 0.125, 0.375, 0.2217], ["As", 0.375, 0.125, 0.2217], ["As", 0.125, 0.875, 0.2217], ["As", 0.375, 0.625, 0.2217], ["As", 0.625, 0.375, 0.2217], ["As", 0.875, 0.125, 0.2217], ["As", 0.625, 0.875, 0.2217], ["As", 0.875, 0.625, 0.2217], ["In", 0.0, 0.25, 0.1774], ["In", 0.25, 0.0, 0.1774], ["In", 0.0, 0.75, 0.1774], ["In", 0.25, 0.5, 0.1774], ["In", 0.5, 0.25, 0.1774], ["In", 0.75, 0.0, 0.1774], ["In", 0.5, 0.75, 0.1774], ["In", 0.75, 0.5, 0.1774], ["As", 0.125, 0.125, 0.133], ["As", 0.375, 0.375, 0.133], ["As", 0.125, 0.625, 0.133], ["As", 0.375, 0.875, 0.133], ["As", 0.625, 0.125, 0.133], ["As", 0.875, 0.375, 0.133], ["As", 0.625, 0.625, 0.133], ["As", 0.875, 0.875, 0.133], ["In", 0.9947, 0.008, 0.0895], ["In", 0.25, 0.25, 0.0864], ["In", 0.0042, 0.4923, 0.0887], ["In", 0.2555, 0.7504, 0.0895], ["In", 0.4981, 0.0002, 0.0868], ["In", 0.7459, 0.2539, 0.0871], ["In", 0.4976, 0.5013, 0.0864], ["In", 0.7455, 0.7525, 0.0917], ["As", 0.1226, 0.3754, 0.0391], ["As", 0.3517, 0.1023, 0.0429], ["As", 0.1334, 0.8863, 0.0499], ["As", 0.3812, 0.6383, 0.0413], ["As", 0.6157, 0.3711, 0.0394], ["As", 0.8679, 0.124, 0.0418], ["As", 0.6215, 0.8618, 0.0451], ["As", 0.8664, 0.6196, 0.0515], ["In", 0.0328, 0.2023, 0.9998], ["In", 0.2017, 0.9906, 0.9866], ["In", 0.9962, 0.7533, 0.0174], ["In", 0.2387, 0.5274, 0.0006], ["In", 0.4849, 0.2241, 0.0036], ["In", 0.7739, 0.9588, 0.0039], ["In", 0.5099, 0.7439, 0.9897], ["In", 0.7387, 0.5164, 0.0028], ["Al", 0.2337, 0.6615, 0.7356], ["Ge", 0.3135, 0.8544, 0.6757], ["O", 0.2208, 0.9484, 0.657], ["O", 0.3847, 0.9666, 0.5971], ["O", 0.6832, 0.2502, 0.6624], ["O", 0.945, 0.6691, 0.5088], ["O", 0.9291, 0.9582, 0.9059], ["Ge", 0.6457, 0.488, 0.5117], ["O", 0.7934, 0.1601, 0.7326], ["O", 0.3169, 0.8666, 0.8831], ["Ge", 0.3747, 0.2648, 0.805], ["Ge", 0.3876, 0.7394, 0.8973], ["O", 0.6571, 0.6371, 0.8764], ["O", 0.5481, 0.3726, 0.6129], ["O", 0.1755, 0.6012, 0.4653], ["O", 0.3259, 0.8672, 0.4519], ["O", 0.4315, 0.1505, 0.7803], ["Ge", 0.6712, 0.3496, 0.8936], ["Ge", 0.7361, 0.0742, 0.8164], ["O", 0.6098, 0.0715, 0.8379], ["Ge", 0.3271, 0.5022, 0.8586], ["O", 0.8704, 0.4742, 0.9694], ["O", 0.2999, 0.7343, 0.9397], ["Ge", 0.1526, 0.0476, 0.5087], ["O", 0.7833, 0.4805, 0.5274], ["O", 0.6241, 0.5742, 0.4724], ["Ge", 0.0561, 0.7228, 0.8503], ["Ge", 0.2473, 0.9961, 0.6093], ["Ge", 0.4633, 0.8507, 0.6099], ["O", 0.0353, 0.8742, 0.7006], ["O", 0.7996, 0.5854, 0.8069], ["O", 0.9708, 0.2791, 0.7569], ["O", 0.2508, 0.9622, 0.7718], ["O", 0.2368, 0.2294, 0.8131], ["Ge", 0.8622, 0.4428, 0.6572], ["Al", 0.2304, 0.4864, 0.5796], ["O", 0.2851, 0.7737, 0.7136], ["Ge", 0.1557, 0.9221, 0.8066], ["Ge", 0.4725, 0.4419, 0.5765], ["Al", 0.0337, 0.5989, 0.6268], ["O", 0.1464, 0.4233, 0.777], ["Ge", 0.1376, 0.2208, 0.5819], ["O", 0.7273, 0.8585, 0.8765], ["O", 0.8038, 0.3175, 0.9105], ["Ge", 0.0167, 0.8096, 0.745], ["O", 0.1591, 0.5134, 0.6313], ["O", 0.4554, 0.158, 0.4914], ["O", 0.1527, 0.9196, 0.5824], ["Ge", 0.9236, 0.6197, 0.7831], ["Ge", 0.1578, 0.7177, 0.9406], ["Ge", 0.5905, 0.8863, 0.7736], ["O", 0.949, 0.5497, 0.5889], ["O", 0.629, 0.2134, 0.5522], ["O", 0.788, 0.2063, 0.8092], ["O", 0.9035, 0.8592, 0.9831], ["Ge", 0.6077, 0.5958, 0.9225], ["O", 0.2047, 0.5478, 0.9393], ["O", 0.3077, 0.602, 0.7738], ["O", 0.1038, 0.1444, 0.5413], ["O", 0.2352, 0.347, 0.9329], ["O", 0.2276, 0.1376, 0.6091], ["O", 0.9544, 0.5438, 0.6643], ["O", 0.5686, 0.0948, 0.6202], ["O", 0.1004, 0.6953, 0.7471], ["O", 0.1659, 0.7937, 0.8288], ["Ge", 0.5722, 0.9908, 0.9533], ["Ge", 0.9548, 0.9755, 0.6792], ["O", 0.8694, 0.354, 0.4606], ["Ge", 0.6301, 0.7707, 0.8581], ["O", 0.6266, 0.7869, 0.8067], ["Ge", 0.6717, 0.366, 0.6355], ["O", 0.9555, 0.8256, 0.5608], ["O", 0.6173, 0.0446, 0.6962], ["O", 0.9676, 0.9568, 0.6295], ["O", 0.2856, 0.5112, 0.5274], ["O", 0.7033, 0.9409, 0.9503], ["O", 0.8613, 0.5292, 0.8865], ["O", 0.0242, 0.6118, 0.8198], ["O", 0.5142, 0.0327, 0.9071], ["Ge", 0.5565, 0.9134, 0.6879], ["O", 0.6595, 0.144, 0.4711], ["O", 0.0211, 0.3818, 0.9182], ["Ge", 0.3332, 0.3866, 0.5051], ["O", 0.1888, 0.4634, 0.8641], ["Ge", 0.3496, 0.2498, 0.7072], ["Ge", 0.657, 0.0992, 0.5814], ["Ge", 0.2543, 0.19, 0.9343], ["O", 0.4791, 0.656, 0.9304], ["O", 0.8167, 0.3584, 0.6125], ["O", 0.158, 0.0159, 0.8444], ["O", 0.8771, 0.2647, 0.538], ["O", 0.0356, 0.9636, 0.5038], ["O", 0.5051, 0.8086, 0.8761], ["O", 0.3992, 0.2374, 0.9399], ["O", 0.6958, 0.9966, 0.7725], ["Ge", 0.8863, 0.4305, 0.9229], ["O", 0.908, 0.8445, 0.4696], ["O", 0.2941, 0.1234, 0.7217], ["O", 0.3715, 0.7739, 0.6382], ["O", 0.1355, 0.5998, 0.5564], ["O", 0.0622, 0.7365, 0.6271], ["O", 0.0178, 0.1841, 0.8309], ["Ge", 0.8769, 0.238, 0.5877], ["O", 0.0084, 0.2331, 0.6066], ["O", 0.6893, 0.7865, 0.5101], ["Ge", 0.8108, 0.4831, 0.8416], ["O", 0.2317, 0.2921, 0.497], ["O", 0.2914, 0.0432, 0.9346], ["O", 0.198, 0.1796, 0.9806], ["Ge", 0.9908, 0.5769, 0.5427], ["O", 0.1146, 0.8578, 0.948], ["O", 0.8942, 0.7424, 0.7587], ["Ge", 0.1535, 0.158, 0.8454], ["O", 0.9907, 0.1158, 0.6903], ["O", 0.1361, 0.7769, 0.5057], ["O", 0.4778, 0.2271, 0.6907], ["O", 0.6572, 0.6379, 0.9686], ["O", 0.4783, 0.2725, 0.8397], ["O", 0.3975, 0.4395, 0.982], ["O", 0.6212, 0.3552, 0.4914], ["O", 0.3511, 0.4262, 0.8143], ["O", 0.9148, 0.3935, 0.8239], ["Ge", 0.3785, 0.3837, 0.9376], ["O", 0.2762, 0.9837, 0.5218], ["O", 1.0, 0.4583, 0.5114], ["O", 0.2864, 0.3305, 0.671], ["O", 0.4179, 0.9448, 0.6943], ["O", 0.5224, 0.7909, 0.5697], ["O", 0.6566, 0.9804, 0.5536], ["O", 0.6882, 0.4099, 0.8475], ["O", 0.5694, 0.5245, 0.5527], ["Ge", 0.8611, 0.9009, 0.8684], ["Ge", 0.1447, 0.4464, 0.9118], ["Ge", 0.9078, 0.2139, 0.7121], ["Ge", 0.9201, 0.2601, 0.8082], ["O", 0.8257, 0.9519, 0.6977], ["Ge", 0.3417, 0.8676, 0.5014], ["O", 0.7939, 0.1262, 0.5974], ["O", 0.6161, 0.8388, 0.7259], ["O", 0.0348, 0.9155, 0.7793], ["O", 0.4704, 0.8904, 0.9613], ["Al", 0.74, 0.0332, 0.7239], ["O", 0.8826, 0.3372, 0.69], ["O", 0.1134, 0.665, 0.9861], ["O", 0.0863, 0.3771, 0.6987], ["O", 0.9316, 0.7924, 0.8474], ["O", 0.5854, 0.1019, 0.9844], ["O", 0.1849, 0.3516, 0.5771], ["O", 0.037, 0.0467, 0.9734], ["O", 0.6011, 0.2286, 0.8991], ["Ge", 0.0346, 0.8557, 0.6016], ["O", 0.3627, 0.5005, 0.5996], ["Ge", 0.5176, 0.1513, 0.8665], ["O", 0.5782, 0.8654, 0.6416], ["Ge", 0.8741, 0.3813, 0.5093], ["Al", 0.576, 0.1584, 0.665], ["O", 0.1453, 0.0949, 0.4604], ["O", 0.7235, 0.4823, 0.6595], ["O", 0.0855, 0.6784, 0.8972], ["O", 0.3799, 0.0944, 0.8618], ["O", 0.3514, 0.3381, 0.7519], ["Ge", 0.0389, 0.4125, 0.7447], ["O", 0.4609, 0.9397, 0.7737], ["O", 0.9404, 0.5119, 0.7491], ["O", 0.8475, 0.0026, 0.8325], ["Ge", 0.3626, 0.0411, 0.7584], ["Ge", 0.995, 0.8152, 0.511], ["O", 0.431, 0.3456, 0.5411], ["Al", 0.9877, 0.9298, 0.9498], ["O", 0.3917, 0.404, 0.4599], ["O", 0.1653, 0.1926, 0.8937], ["Ge", 0.2823, 0.4647, 0.7683], ["Ge", 0.2143, 0.6492, 0.513], ["O", 0.4145, 0.4406, 0.8929], ["O", 0.4851, 0.9112, 0.503], ["O", 0.3494, 0.6415, 0.8604], ["Ge", 0.375, 0.9876, 0.8969], ["O", 0.6216, 0.4519, 0.9261], ["Ge", 0.1962, 0.4413, 0.6744], ["Ge", 0.5757, 0.2212, 0.5049], ["O", 0.2438, 0.5294, 0.7108], ["O", 0.3355, 0.7306, 0.5195], ["Ge", 0.5951, 0.8636, 0.5337]]}, "definitions": "The barrier for holes is the channel's valence edge less the insulator's, and that for electrons is the insulator's conduction edge less the channel's. By our own rule, the glass's valence edge passes over one filled level for every 20 anions, which in oxides usually puts it 0.2 to 0.7 eV under the highest, and with nitrogen can put it further. Its conduction edge passes over up to as many empty levels that are spread over fewer than ten atoms.", "run_times": ["r²SCAN and HSE06 on the channel's crystal in our DFT code (8 atoms): 52 s on 16 vCPUs (AMD EPYC).", "melt, quench and vibrations of the glass with PET-MAD, 6 runs (115 atoms): 907 to 3,920 s each on 4 vCPUs (AMD EPYC, Intel Xeon).", "r²SCAN relaxation of the glass in our DFT code, 6 runs (115 atoms): 128 to 476 s each on 16 vCPUs (AMD EPYC, Intel Xeon).", "levels of the glass in our DFT code, once with HSE06 and twice with dielectric-dependent PBE0, 6 runs (115 atoms): 392 to 1,211 s each on 16 vCPUs (AMD EPYC).", "melt and quench of the insulator on the channel with PET-MAD, 10 runs (271 atoms): 634 to 6,049 s each on 16 vCPUs (AMD EPYC, Intel Xeon).", "r²SCAN relaxation of the stack in our DFT code, 10 runs (271 atoms): 343 to 614 s each on 16 vCPUs (AMD EPYC, Intel Xeon)."]}